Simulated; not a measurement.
{"material": "amorphous SiO₂/largely crystalline HfO₂ with an oxide layer of 75% Ho and 25% U", "family": "dipole layers between amorphous silica and largely crystalline hafnia", "design": {"dopant": "U", "codopant": "Ho", "share": 75}, "added_cations_1e14_per_cm2": {"Ho": 5.44, "U": 1.81}, "method": "Learned potentials made this structure. NEP89 quenched the two films, and PET-MAD relaxed them, and then, with every mass set to 25 u, melted the middle of the stack at 5000 K, held it at 3200 K for 4.5 ps, cooled it to 1400 K in 9 ps and then to 100 K, and relaxed it. r²SCAN in our DFT code at 500 eV (PAW, Γ point, dipole correction) then relaxed it for up to 12 steps, towards 0.12 eV/Å. Atoms tagged 0 stayed where the potentials put them, and those tagged 2 moved as one body. The undoped stacks' and crystalline oxides' values were calculated beforehand in our DFT code, with the same PAW files. A threshold shift is the vacuum step of a blank, which is the same stack with a layer of HfO₂, less this stack's. The learned potential is poor for open 4f shells, so it melted Y in place of Ho, and only the DFT relaxation tells the two apart. There Ho is trivalent, with its 4f electrons held in the core, so their levels are left out of the gap.", "check_against_measurements": "This method missed its check: for six elements, differences between mean shifts were 0.32 V off, where 0.25 was allowed and predicting no change gives 0.44. That supports a large change's direction, and not its size. The other quantities are unchecked. No measured shift was compared for Ho. No measured shift was compared for U.", "limits": "There is no silicon channel, gate metal or fixed charge, and the layer was put at the interface by hand. The potentials have no explicit long-range electrostatics. PET-MAD's energies favour large dipoles more than r²SCAN's do, so it probably exaggerates differences between layers. The slab's free faces can set its gap. The melt's height is fixed by an assumed volume for each oxide, which the added thickness mostly repeats.", "note": "This is one small glass. Its step scatters from glass to glass by 0.6 to 1.2 V, depending on the layer, so only the mean of many is a prediction. A state's shares are as our DFT code divides it among the atoms, and another division would give other shares.", "caution": "Some of these results are doubtful; see the notes after them.", "zero_of_the_shifts": "The blank only adds HfO₂ to HfO₂, which should shift nothing, yet its vacuum step lies 0.26 ± 0.05 V from that of the stack with no layer, for an unknown cause. So the zero of these shifts is unsure by about that much, and those from the blank were mostly more negative than the measured ones. This layer's mean shift is negative from the blank and positive from the stack with no layer, so the calculation doesn't show which way it moves a threshold.", "threshold_shift_of_all_cells_V": {"mean": -0.225, "standard_error": 0.073, "cells": 126, "mean_from_the_stack_with_no_layer": 0.042}, "r2SCAN": {"vacuum_step_hafnia_less_silica_eV": -1.462, "slab_gap_eV": 2.223, "highest_filled_state_shares": {"O": 0.93, "Si": 0.0, "Hf": 0.02, "U": 0.01, "Ho": 0.03}, "lowest_empty_state_shares": {"O": 0.12, "Si": 0.0, "Hf": 0.01, "U": 0.87, "Ho": 0.0}, "threshold_shift_V": 0.186, "largest_force_left_eV_per_angstrom": 0.412, "dopants": {"Ho": {"effective_coordination_number": 4.97, "oxygen_bond_angstrom": 2.216, "share_of_its_oxygens_on_Si": 0.27, "share_of_its_oxygens_on_Hf": 0.45}, "U": {"effective_coordination_number": 4.53, "oxygen_bond_angstrom": 2.037, "share_of_its_oxygens_on_Si": 0.0, "share_of_its_oxygens_on_Hf": 0.7}}, "Si_O_Si_bridges": 45, "oxygens_on_one_Si": 6, "O_O_bonds": 0}, "structure_from_the_learned_potentials": {"cell_angstrom": [10.5, 10.5, 30.0], "elements": "O O O O O O Si O Si Si Si O O O O O Si Si Si O O O O O O Si Si Si O O O Si O O O O Si O O O O Si O O O O Si Si O O Si Si O O Si O O O O O Si Si Si Si O O O Si O O O Si O O Hf O O Hf Hf Hf O O O Hf O O O O Hf O O O Hf O O Hf O O O O Hf O Hf O O Hf O O O O O O Hf Hf Hf O Hf Hf O O O Hf Hf O Hf O O O Hf O Hf O O O O O O O O Hf Hf O O Hf U Ho Ho O O Ho O U O O O O Ho O O O O Ho Ho O O O O", "tags": "01000110010010111010110110011101111010000110111101110000110000011010101022221112112112212212212122211122122221112211111112221112121121212122221111111111111111111111111", "positions_angstrom": [[2.609, 7.785, 8.45], [3.644, 2.548, 11.905], [5.663, 5.964, 8.666], [4.306, 8.141, 6.501], [8.296, 1.01, 6.338], [8.26, 8.358, 11.975], [7.69, 1.99, 12.962], [8.242, 5.737, 7.662], [5.286, 4.387, 8.6], [9.355, 4.24, 11.743], [10.488, 8.053, 6.615], [6.395, 3.799, 7.591], [3.631, 7.658, 12.21], [2.153, 3.563, 5.881], [5.043, 3.749, 10.057], [1.393, 9.89, 9.399], [3.67, 3.866, 10.973], [8.825, 5.439, 6.175], [1.308, 8.266, 9.266], [3.838, 4.085, 7.938], [5.118, 0.776, 10.725], [10.422, 4.136, 12.931], [0.274, 1.742, 6.171], [6.059, 2.088, 12.913], [6.118, 6.726, 11.91], [6.728, 1.001, 6.668], [0.624, 3.317, 6.416], [4.621, 6.423, 12.579], [7.83, 6.859, 9.901], [1.889, 9.526, 12.553], [6.477, 1.127, 8.296], [5.887, 0.128, 9.463], [8.256, 3.046, 11.813], [7.177, 9.879, 10.13], [4.1, 0.338, 13.231], [6.797, 8.0, 7.685], [0.829, 3.479, 9.587], [1.538, 8.068, 6.097], [9.853, 0.628, 8.366], [2.889, 5.972, 6.426], [6.051, 10.086, 6.244], [2.016, 7.928, 12.242], [0.753, 1.916, 10.063], [4.785, 4.361, 5.521], [3.376, 0.285, 17.223], [2.266, 3.995, 10.148], [2.559, 10.427, 13.724], [0.205, 0.439, 9.704], [9.567, 6.902, 5.877], [10.088, 4.276, 10.298], [8.268, 9.872, 11.34], [7.648, 6.93, 11.488], [9.976, 4.324, 5.846], [4.895, 9.647, 8.566], [7.15, 6.618, 8.479], [6.222, 2.207, 5.684], [1.255, 7.082, 13.355], [1.323, 7.648, 10.756], [7.487, 4.775, 5.412], [0.604, 3.731, 7.97], [3.409, 4.463, 6.404], [5.507, 8.925, 7.247], [6.265, 3.812, 5.97], [4.762, 1.409, 12.198], [3.892, 5.169, 11.855], [0.049, 7.833, 8.267], [7.955, 0.442, 12.496], [2.859, 7.511, 6.866], [8.621, 5.731, 12.127], [9.984, 9.557, 6.266], [9.74, 10.261, 10.803], [9.77, 0.587, 6.759], [8.809, 3.646, 22.574], [1.816, 8.897, 22.581], [7.059, 10.311, 23.059], [3.559, 1.251, 24.588], [7.01, 2.282, 20.589], [3.534, 0.811, 19.263], [1.92, 9.091, 16.976], [5.311, 2.398, 24.162], [1.26, 7.271, 17.836], [5.279, 10.033, 19.016], [3.564, 8.942, 24.539], [0.02, 1.101, 18.406], [10.381, 2.065, 16.74], [1.812, 6.175, 22.771], [7.062, 6.502, 24.583], [1.658, 4.857, 18.895], [7.06, 5.061, 23.058], [1.811, 3.647, 22.576], [10.453, 2.329, 20.22], [5.314, 3.644, 22.575], [3.56, 10.31, 23.062], [6.002, 8.839, 15.208], [8.81, 8.895, 22.577], [7.029, 6.228, 19.118], [0.062, 6.502, 24.585], [5.309, 0.924, 22.773], [7.061, 1.252, 24.584], [5.169, 1.499, 15.774], [0.03, 6.12, 19.177], [8.498, 2.207, 18.56], [8.81, 2.399, 24.159], [3.562, 3.693, 24.533], [7.227, 7.611, 20.622], [1.813, 7.646, 24.163], [1.811, 0.925, 22.773], [0.06, 1.253, 24.586], [3.563, 6.5, 24.584], [3.536, 9.885, 20.9], [10.499, 4.82, 20.881], [3.573, 4.732, 20.817], [0.061, 10.312, 23.062], [3.561, 5.061, 23.057], [8.915, 8.787, 20.44], [8.862, 10.184, 18.96], [5.286, 3.502, 20.417], [1.81, 3.428, 20.359], [7.074, 4.834, 20.892], [5.142, 7.058, 19.524], [3.585, 2.23, 20.708], [5.312, 7.647, 24.159], [1.811, 2.398, 24.161], [0.06, 8.943, 24.537], [5.459, 8.736, 20.514], [0.105, 7.527, 20.621], [5.208, 2.071, 18.684], [8.811, 0.922, 22.771], [1.646, 8.873, 20.564], [5.309, 8.896, 22.574], [7.038, 0.792, 19.093], [8.836, 4.866, 18.774], [5.312, 6.173, 22.769], [1.94, 2.041, 18.784], [7.058, 8.944, 24.534], [0.039, 10.055, 20.999], [7.061, 3.695, 24.535], [7.085, 10.086, 20.871], [0.058, 3.694, 24.532], [0.061, 5.062, 23.058], [8.812, 7.647, 24.162], [8.812, 6.174, 22.771], [8.966, 7.461, 18.751], [8.739, 3.432, 20.377], [3.37, 6.29, 18.474], [6.532, 6.528, 15.421], [10.074, 6.111, 14.137], [10.223, 4.561, 15.612], [0.063, 9.818, 16.898], [5.09, 3.455, 16.885], [3.689, 5.21, 16.936], [5.009, 10.11, 16.185], [2.744, 7.249, 20.062], [2.8, 9.52, 15.094], [8.472, 2.298, 14.339], [6.778, 7.244, 17.432], [8.723, 3.606, 16.783], [3.729, 8.073, 17.316], [6.996, 10.482, 17.135], [4.89, 6.141, 14.113], [1.671, 1.208, 14.023], [0.18, 2.594, 14.556], [8.511, 8.781, 16.938], [1.749, 9.992, 18.894], [8.596, 7.299, 15.238], [5.572, 4.676, 18.754], [6.811, 4.429, 16.167]]}, "structure_after_r2SCAN": {"cell_angstrom": [10.5, 10.5, 30.0], "elements": "O O O O O O Si O Si Si Si O O O O O Si Si Si O O O O O O Si Si Si O O O Si O O O O Si O O O O Si O O O O Si Si O O Si Si O O Si O O O O O Si Si Si Si O O O Si O O O Si O O Hf O O Hf Hf Hf O O O Hf O O O O Hf O O O Hf O O Hf O O O O Hf O Hf O O Hf O O O O O O Hf Hf Hf O Hf Hf O O O Hf Hf O Hf O O O Hf O Hf O O O O O O O O Hf Hf O O Hf U Ho Ho O O Ho O U O O O O Ho O O O O Ho Ho O O O O", "tags": "01000110010010111010110110011101111010000110111101110000110000011010101022221112112112212212212122211122122221112211111112221112121121212122221111111111111111111111111", "positions_angstrom": [[2.609, 7.785, 8.45], [3.636, 2.694, 11.917], [5.663, 5.964, 8.666], [4.306, 8.141, 6.501], [8.296, 1.01, 6.338], [8.246, 8.405, 11.967], [7.668, 2.058, 12.896], [8.242, 5.737, 7.662], [5.286, 4.387, 8.6], [9.337, 4.292, 11.706], [10.488, 8.053, 6.615], [6.395, 3.799, 7.591], [3.578, 7.783, 12.153], [2.153, 3.563, 5.881], [5.056, 3.711, 10.037], [1.381, 9.895, 9.39], [3.656, 3.935, 10.888], [8.825, 5.439, 6.175], [1.301, 8.273, 9.245], [3.838, 4.085, 7.938], [5.036, 0.864, 10.644], [10.391, 4.213, 12.903], [0.274, 1.742, 6.171], [6.046, 2.145, 12.815], [6.11, 6.822, 12.115], [6.728, 1.001, 6.668], [0.624, 3.317, 6.416], [4.497, 6.499, 12.503], [7.733, 6.872, 9.939], [1.804, 9.654, 12.288], [6.477, 1.127, 8.296], [5.86, 0.153, 9.451], [8.257, 3.076, 11.738], [7.122, 9.931, 10.185], [4.04, 0.426, 13.11], [6.797, 8.0, 7.685], [0.806, 3.485, 9.574], [1.538, 8.068, 6.097], [9.853, 0.628, 8.366], [2.889, 5.972, 6.426], [6.051, 10.086, 6.244], [1.952, 8.025, 12.166], [0.734, 1.93, 10.073], [4.785, 4.361, 5.521], [3.062, 0.443, 16.817], [2.246, 4.011, 10.097], [2.442, 10.559, 13.462], [0.2, 0.449, 9.703], [9.567, 6.902, 5.877], [10.077, 4.313, 10.269], [8.251, 9.92, 11.353], [7.605, 6.983, 11.525], [9.976, 4.324, 5.846], [4.895, 9.647, 8.566], [7.15, 6.618, 8.479], [6.222, 2.207, 5.684], [1.202, 7.244, 13.33], [1.274, 7.625, 10.716], [7.487, 4.775, 5.412], [0.604, 3.731, 7.97], [3.409, 4.463, 6.404], [5.507, 8.925, 7.247], [6.265, 3.812, 5.97], [4.728, 1.516, 12.108], [3.892, 5.347, 11.576], [0.049, 7.833, 8.267], [7.962, 0.491, 12.528], [2.859, 7.511, 6.866], [8.576, 5.76, 12.101], [9.984, 9.557, 6.266], [9.714, 10.303, 10.803], [9.77, 0.587, 6.759], [8.452, 3.981, 22.114], [1.46, 9.232, 22.121], [6.703, 10.646, 22.599], [3.203, 1.586, 24.128], [6.647, 2.563, 20.178], [3.234, 1.112, 18.801], [1.61, 9.262, 16.55], [4.954, 2.733, 23.702], [1.004, 7.515, 17.618], [4.963, 10.254, 18.528], [3.208, 9.277, 24.079], [-0.311, 1.351, 18.347], [10.122, 2.063, 16.545], [1.456, 6.51, 22.311], [6.706, 6.837, 24.123], [1.312, 5.118, 18.526], [6.704, 5.396, 22.598], [1.455, 3.982, 22.116], [10.129, 2.692, 19.958], [4.958, 3.979, 22.115], [3.204, 10.645, 22.602], [5.804, 9.03, 14.874], [8.454, 9.23, 22.117], [6.74, 6.497, 18.645], [-0.294, 6.837, 24.125], [4.953, 1.259, 22.313], [6.705, 1.587, 24.124], [4.823, 1.758, 15.456], [-0.333, 6.362, 18.769], [8.21, 2.446, 18.264], [8.454, 2.734, 23.699], [3.206, 4.028, 24.073], [6.884, 7.916, 20.154], [1.457, 7.981, 23.703], [1.455, 1.26, 22.313], [-0.296, 1.588, 24.126], [3.206, 6.835, 24.124], [3.169, 10.265, 20.422], [10.112, 5.174, 20.464], [3.251, 5.064, 20.338], [-0.295, 10.647, 22.602], [3.205, 5.396, 22.597], [8.572, 9.055, 19.976], [8.549, 10.391, 18.446], [4.977, 3.782, 19.969], [1.528, 3.724, 19.976], [6.738, 5.137, 20.447], [4.881, 7.312, 19.019], [3.308, 2.549, 20.27], [4.956, 7.982, 23.699], [1.455, 2.733, 23.701], [-0.296, 9.278, 24.077], [5.079, 8.98, 20.05], [-0.225, 7.84, 20.187], [4.902, 2.327, 18.236], [8.455, 1.257, 22.311], [1.318, 9.141, 20.088], [4.953, 9.231, 22.114], [6.7, 1.052, 18.665], [8.493, 5.095, 18.333], [4.956, 6.508, 22.309], [1.598, 2.287, 18.484], [6.702, 9.279, 24.074], [-0.304, 10.42, 20.493], [6.705, 4.03, 24.075], [6.728, 10.374, 20.399], [-0.298, 4.029, 24.072], [-0.296, 5.397, 22.598], [8.455, 7.982, 23.702], [8.456, 6.509, 22.311], [8.637, 7.71, 18.308], [8.367, 3.753, 19.981], [3.055, 6.517, 18.134], [6.373, 6.646, 15.002], [10.028, 6.206, 14.054], [10.102, 4.664, 15.532], [-0.212, 9.542, 16.044], [4.809, 3.775, 16.423], [3.278, 5.33, 16.631], [4.787, 10.347, 15.759], [2.614, 7.655, 19.761], [2.685, 9.59, 14.765], [8.396, 2.441, 14.286], [6.507, 7.441, 16.946], [8.46, 3.68, 16.421], [3.412, 8.145, 16.912], [6.703, 10.769, 16.67], [4.568, 6.058, 14.013], [1.585, 1.346, 13.802], [0.127, 2.68, 14.513], [8.224, 8.972, 16.416], [1.29, 10.24, 18.394], [8.409, 7.336, 14.872], [5.298, 4.911, 18.289], [6.614, 4.598, 15.767]]}, "notes_on_the_results": {"known_limit": "Where our DFT code holds a lanthanide's 4f shell in the core, it uses pslibrary's PAW files with an added f projector. That projector was set by agreement with VASP, so a repeat in VASP isn't wholly independent. "}, "run_times": ["melt and quench of 2 cells with the learned potential PET-MAD, 64 runs (167 atoms): 2,405 to 5,706 s each on 4 vCPUs (AMD EPYC, Intel Xeon).", "r²SCAN relaxation in our DFT code, 128 runs (167 atoms): 357 to 2,439 s each on 16 vCPUs (AMD EPYC, Intel Xeon).", "HSE06 single point in our DFT code, 4 runs (167 atoms): 671 to 1,507 s each on 16 vCPUs (AMD EPYC, Intel Xeon)."]}